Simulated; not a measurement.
{"formula": "Zr6AuAl", "space_group": "P4/mmm", "property": "relaxed structure and formation energy", "method": {"name": "r²SCAN", "program": "our DFT code", "known_error": "On alloys and other crystals with few anions or none in our tests, it missed measured formation enthalpies by 0.05 eV per atom and volumes by 1.5% on average. Its competing phases and elements may have used any of our builds. Put on one zero, their energies agreed within 0.13 meV per atom in nine of ten, but about one magnetic run in fifty ended in another state."}, "notes": ["A learned potential took the relaxation's first steps, and DFT finished it. No distortion of lower symmetry was looked for, except any that an order of spins or orbitals brings, so the crystal may be unstable against one.", "The values with spin–orbit coupling rest on a further run, with no atom moved. All the others leave it out. In our tests on six compounds, our DFT code and VASP differed by 0.01 eV per atom on average in the coupling's effect on the formation energy.", "The hull is built from a list of measured and predicted phases of these elements, in the same method. Most of those were relaxed by a learned potential and then loosely by DFT, which in a few left the potential's cell as it was.", "In our tests the cohesive energies of 22 transition metals missed by 0.4 eV per atom on average, and a compound carries its elements' errors in proportion.", "The states at the Fermi level are averaged over about 0.1 eV.", "A label such as Zr1 counts that element's sites, in the structure's order.", "The formation energy is relative to ω-Zr (lower in r²SCAN than its usual form), fcc Au and fcc Al.", "Our list of phases has no other structure of this formula, so none was compared."], "values": {"formation_energy_eV_per_atom": -0.295, "energy_above_hull_meV_per_atom": 47, "cohesive_energy_eV_per_atom": 5.44, "band_gap_eV": 0.0, "states_at_fermi_level_per_eV_per_atom": 0.81, "unenhanced_sommerfeld_coefficient_mJ_per_K2_per_mol_of_atoms": 1.9, "density_g_per_cm3": 7.66, "volume_Å3_per_atom": 20.91, "magnetic_order": "none", "formation_energy_with_spin_orbit_eV_per_atom": -0.308, "band_gap_with_spin_orbit_eV": 0.0, "states_at_fermi_level_with_spin_orbit_per_eV_per_atom": 0.84, "dimensions_of_bonding": 3, "is_polar": false, "nearest_neighbours_Å": {"Zr–Al": 3.08, "Zr–Au": 3.08, "Zr–Zr": 3.08}, "neighbours": {"Zr1": "4 Au at 3.08 Å and 8 Zr at 3.12 Å [cuboctahedron]", "Zr2": "8 Zr at 3.08 Å and 4 Al at 3.08 Å [cuboctahedron]", "Zr3": "8 Zr (6 at 3.08 and 2 at 3.12 Å), 2 Al at 3.08 Å and 2 Au at 3.12 Å [cuboctahedron]", "Au": "12 Zr (4 at 3.08 and 8 at 3.12 Å) [cuboctahedron]", "Al": "12 Zr at 3.08 Å [cuboctahedron]"}, "lowest_mixture_of_other_formulas": [{"formula": "Zr3Al", "space_group": "Pm-3m", "share_of_atoms": 0.5, "formation_energy_eV_per_atom": -0.309, "structure_is_from": "the Materials Project"}, {"formula": "Zr3Au", "space_group": "Pm-3n", "share_of_atoms": 0.5, "formation_energy_eV_per_atom": -0.375, "structure_is_from": "the Materials Project"}], "energy_above_that_mixture_meV_per_atom": 47}, "structure": {"cell": {"a": 4.357, "c": 8.812}, "sites": [["Zr", "1a", 0, 0, 0], ["Zr", "1b", 0, 0, 0.5], ["Zr", "4i", 0, 0.5, 0.2528], ["Au", "1c", 0.5, 0.5, 0], ["Al", "1d", 0.5, 0.5, 0.5]], "relaxed_in": "r²SCAN", "before_relaxation": {"source": "a calculated one from the Alexandria database", "space_group": "P4/mmm", "cell": {"a": 4.37, "c": 8.835}, "sites": [["Zr", "1a", 0, 0, 0], ["Zr", "1b", 0, 0, 0.5], ["Zr", "4i", 0, 0.5, 0.2534], ["Au", "1c", 0.5, 0.5, 0], ["Al", "1d", 0.5, 0.5, 0.5]]}}, "notes_on_the_results": {"notes": ["No lower state came from starting with parallel or opposed spins. The first, coarse run had moments, which died in the relaxation."]}, "run_times": {"relaxation_and_ground_state": ["The learned potential PET-MAD, first guess at the structure, which DFT may not use (8 atoms): 17 s on 4 vCPUs (AMD EPYC).", "Our DFT code, r²SCAN single point, 17 runs: from 8 s (8 atoms, 192 k-points, light settings) to 30 s (16 atoms, 98 k-points, spin-polarised, light settings) on 4 vCPUs (AMD EPYC), summing to 4.5 min.", "Our DFT code, r²SCAN relaxation, 2 runs (8 atoms, 216 k-points, spin-polarised, 4 steps): 14 to 15 s each on 16 vCPUs (AMD EPYC).", "Our DFT code, r²SCAN single point with band energies (8 atoms, 294 k-points, bands at 144 k-points): 7 s on 16 vCPUs (AMD EPYC).", "Our DFT code, r²SCAN single point with density of states (8 atoms, 128 k-points, 1,024-point k-mesh for the density of states): 18 s on 4 vCPUs (AMD EPYC).", "Our DFT code, r²SCAN+SOC single point with density of states (8 atoms, 128 k-points, 1,024-point k-mesh for the density of states): 15 s on 16 vCPUs (AMD EPYC).", "Together these used 34 vCPU-minutes."]}}